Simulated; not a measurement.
{"series": "the step H in the O vacancy → the vacancy + H on a nearby anion, in a cell of charge +1, at the O vacancy of amorphous HfO₂ in a stack of HfO₂ on Si(001), by its depth at interface 1, the upper (001) face of Si under HfO₂", "what_changes": "its depth, and with it the local bonds and strain, which differ from site to site", "about": "These values are gathered from the members' own records, and the series may have further members that aren't given here. A pair of members is compared in the methods that have both. The methods disagree on it if two put it in opposite orders, each by more than any stated margin, and it's otherwise too close to tell if one is within that margin. Signs are counted likewise. A percentage is null where the mean size is within the margin. Agreement between methods doesn't show that they're right.", "quantities": [{"quantity": "the barrier from the start, in eV", "methods_and_checks": ["Plane-wave PAW DFT, with waves that fade out about a cutoff of 510 eV and end at 561, the one k-point (¼, ¼, ¼) and 0.01 eV of Gaussian smearing. A learned potential proposed each route, and r²SCAN and HSE06 each relaxed its ends and its elastic band, unless a member's note says otherwise. The other hybrids are single points on HSE06's path, and the other functionals on r²SCAN's. Each member has its own lowest route, so the partner atoms can differ, as well as what the series changes. A route has a start and an end. Each is this route's own local minimum, with the reactants or the products side by side, and their lowest form can lie well under it. Against 10 measured activation energies of H₂'s reaction with dangling bonds and of the H's loss, with zero-point terms, HSE06 was 0.35 eV off on average (16% of their size). That missed our marks, but beat predicting no change between like cases. The others' mean misses were: HISS 0.36 eV (17%), r²SCAN 0.39 eV (18%). At the Si and Ge of a channel, its barriers counted from H₂ in the gas were on average 0.33 eV too low (21%), and its energies to free an H atom 0.48 eV too high (18%). Some of the measured barriers count from H₂ dissolved in the oxide, which could move that first error by 0.1 eV (6%) either way. Those are all in Si, SiGe, SiC or SiO₂, and no other material's, passivant's or step's energy was checked."], "members": [{"member": "at a depth of 0.3 Å (O105, which was bonded to two Si and one Hf)", "HSE06": 2.06, "HISS": 2.3, "r²SCAN": 1.96}, {"member": "at a depth of 1.1 Å (O109, which was bonded to two Hf and one Si)", "note": "In r²SCAN another route's end, with the products placed otherwise, lies 0.60 eV under this one's, so the barrier from there is that much higher.", "HSE06": 1.51, "HISS": 1.72, "r²SCAN": 1.51}, {"member": "at a depth of 2.7 Å (O226, which was bonded to three Hf)", "note": "The two paths differ in whether Hf166–O177 changes, so some of the functionals' spread may come from that.", "HSE06": 2.67, "HISS": 2.86, "r²SCAN": 2.71}, {"member": "at a depth of 6.5 Å (O140, which was bonded to three Hf)", "HSE06": 2.43, "HISS": 2.61, "r²SCAN": 2.45}], "agreement": {"margin": 0.05, "all methods": {"on_each_member's_sign": {"agree": 4, "disagree": 0}, "on_each_pair's_order": {"agree": 6, "disagree": 0}}, "HISS against HSE06": {"on_each_member's_sign": {"agree": 4, "disagree": 0}, "on_each_pair's_order": {"agree": 6, "disagree": 0}, "mean_difference": 0.205, "mean_absolute_difference_as_percent_of_the_mean_size": 9.5, "mean_absolute_difference_in_changes_between_members_as_percent_of_their_mean_size": 5.2}, "r²SCAN against HSE06": {"on_each_member's_sign": {"agree": 4, "disagree": 0}, "on_each_pair's_order": {"agree": 6, "disagree": 0}, "mean_difference": -0.01, "mean_absolute_difference_as_percent_of_the_mean_size": 1.8, "mean_absolute_difference_in_changes_between_members_as_percent_of_their_mean_size": 11.4}}}, {"quantity": "the reverse barrier, in eV", "methods_and_checks": ["Plane-wave PAW DFT, with waves that fade out about a cutoff of 510 eV and end at 561, the one k-point (¼, ¼, ¼) and 0.01 eV of Gaussian smearing. A learned potential proposed each route, and r²SCAN and HSE06 each relaxed its ends and its elastic band, unless a member's note says otherwise. The other hybrids are single points on HSE06's path, and the other functionals on r²SCAN's. Each member has its own lowest route, so the partner atoms can differ, as well as what the series changes. A route has a start and an end. Each is this route's own local minimum, with the reactants or the products side by side, and their lowest form can lie well under it. Against 10 measured activation energies of H₂'s reaction with dangling bonds and of the H's loss, with zero-point terms, HSE06 was 0.35 eV off on average (16% of their size). That missed our marks, but beat predicting no change between like cases. The others' mean misses were: HISS 0.36 eV (17%), r²SCAN 0.39 eV (18%). At the Si and Ge of a channel, its barriers counted from H₂ in the gas were on average 0.33 eV too low (21%), and its energies to free an H atom 0.48 eV too high (18%). Some of the measured barriers count from H₂ dissolved in the oxide, which could move that first error by 0.1 eV (6%) either way. Those are all in Si, SiGe, SiC or SiO₂, and no other material's, passivant's or step's energy was checked."], "members": [{"member": "at a depth of 0.3 Å (O105, which was bonded to two Si and one Hf)", "HSE06": 2.2, "HISS": 2.39, "r²SCAN": 2.02}, {"member": "at a depth of 1.1 Å (O109, which was bonded to two Hf and one Si)", "note": "In r²SCAN another route's end, with the products placed otherwise, lies 0.60 eV under this one's, so the barrier from there is that much higher.", "HSE06": 1.18, "HISS": 1.32, "r²SCAN": 1.06}, {"member": "at a depth of 2.7 Å (O226, which was bonded to three Hf)", "note": "The two paths differ in whether Hf166–O177 changes, so some of the functionals' spread may come from that.", "HSE06": 0.92, "HISS": 1.05, "r²SCAN": 0.79}, {"member": "at a depth of 6.5 Å (O140, which was bonded to three Hf)", "HSE06": 0.14, "HISS": 0.21, "r²SCAN": 0.06}], "agreement": {"margin": 0.05, "all methods": {"on_each_member's_sign": {"agree": 4, "disagree": 0}, "on_each_pair's_order": {"agree": 6, "disagree": 0}}, "HISS against HSE06": {"on_each_member's_sign": {"agree": 4, "disagree": 0}, "on_each_pair's_order": {"agree": 6, "disagree": 0}, "mean_difference": 0.133, "mean_absolute_difference_as_percent_of_the_mean_size": 11.9, "mean_absolute_difference_in_changes_between_members_as_percent_of_their_mean_size": 5.7}, "r²SCAN against HSE06": {"on_each_member's_sign": {"agree": 4, "disagree": 0}, "on_each_pair's_order": {"agree": 6, "disagree": 0}, "mean_difference": -0.128, "mean_absolute_difference_as_percent_of_the_mean_size": 11.5, "mean_absolute_difference_in_changes_between_members_as_percent_of_their_mean_size": 4.8}}}, {"quantity": "the reaction energy, in eV", "methods_and_checks": ["Plane-wave PAW DFT, with waves that fade out about a cutoff of 510 eV and end at 561, the one k-point (¼, ¼, ¼) and 0.01 eV of Gaussian smearing. A learned potential proposed each route, and r²SCAN and HSE06 each relaxed its ends and its elastic band, unless a member's note says otherwise. The other hybrids are single points on HSE06's path, and the other functionals on r²SCAN's. Each member has its own lowest route, so the partner atoms can differ, as well as what the series changes. A route has a start and an end. Each is this route's own local minimum, with the reactants or the products side by side, and their lowest form can lie well under it. Against 10 measured activation energies of H₂'s reaction with dangling bonds and of the H's loss, with zero-point terms, HSE06 was 0.35 eV off on average (16% of their size). That missed our marks, but beat predicting no change between like cases. The others' mean misses were: HISS 0.36 eV (17%), r²SCAN 0.39 eV (18%). At the Si and Ge of a channel, its barriers counted from H₂ in the gas were on average 0.33 eV too low (21%), and its energies to free an H atom 0.48 eV too high (18%). Some of the measured barriers count from H₂ dissolved in the oxide, which could move that first error by 0.1 eV (6%) either way. Those are all in Si, SiGe, SiC or SiO₂, and no other material's, passivant's or step's energy was checked."], "members": [{"member": "at a depth of 0.3 Å (O105, which was bonded to two Si and one Hf)", "HSE06": -0.14, "HISS": -0.09, "r²SCAN": -0.06}, {"member": "at a depth of 1.1 Å (O109, which was bonded to two Hf and one Si)", "note": "In r²SCAN another route's end, with the products placed otherwise, lies 0.60 eV under this one's, so the barrier from there is that much higher.", "HSE06": 0.33, "HISS": 0.4, "r²SCAN": 0.45}, {"member": "at a depth of 2.7 Å (O226, which was bonded to three Hf)", "note": "The two paths differ in whether Hf166–O177 changes, so some of the functionals' spread may come from that.", "HSE06": 1.75, "HISS": 1.81, "r²SCAN": 1.91}, {"member": "at a depth of 6.5 Å (O140, which was bonded to three Hf)", "HSE06": 2.29, "HISS": 2.4, "r²SCAN": 2.39}], "agreement": {"margin": 0.05, "all methods": {"on_each_member's_sign": {"agree": 4, "disagree": 0}, "on_each_pair's_order": {"agree": 6, "disagree": 0}}, "HISS against HSE06": {"on_each_member's_sign": {"agree": 4, "disagree": 0}, "on_each_pair's_order": {"agree": 6, "disagree": 0}, "mean_difference": 0.0725, "mean_absolute_difference_as_percent_of_the_mean_size": 6.4, "mean_absolute_difference_in_changes_between_members_as_percent_of_their_mean_size": 2.2}, "r²SCAN against HSE06": {"on_each_member's_sign": {"agree": 4, "disagree": 0}, "on_each_pair's_order": {"agree": 6, "disagree": 0}, "mean_difference": 0.115, "mean_absolute_difference_as_percent_of_the_mean_size": 10.2, "mean_absolute_difference_in_changes_between_members_as_percent_of_their_mean_size": 3.0}}}]}